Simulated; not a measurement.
{"formula": "Y6Co2Ir", "space_group": "C2/m", "property": "relaxed structure and formation energy", "method": {"name": "r²SCAN", "program": "dft", "known_error": "On magnetic metals in our tests, it missed measured formation enthalpies by 0.08 eV per atom and volumes by 2% on average. Its competing phases and elements may have used any of our builds. Put on one zero, their energies agreed within 0.13 meV per atom in nine of ten, but about one magnetic run in fifty ended in another state."}, "notes": ["A learned potential took the relaxation's first steps, and DFT finished it. No distortion of lower symmetry was looked for, except any that an order of spins or orbitals brings, so the crystal may be unstable against one.", "The values with spin–orbit coupling rest on a further run, with no atom moved and the spins started along c. All the others leave it out.", "The hull is built from a list of measured and predicted phases of these elements, in the same method. Most of those were relaxed by a learned potential and then loosely by DFT, which in a few left the potential's cell as it was.", "In our tests the cohesive energies of 22 transition metals missed by 0.4 eV per atom on average, and a compound carries its elements' errors in proportion.", "The states at the Fermi level are averaged over about 0.1 eV.", "A label such as Y1 counts that element's sites, in the structure's order.", "The formation energy is relative to hcp Y (ferromagnetic in r²SCAN, unlike the real metal; the moments lower that metal by about 40 meV per Y atom), ferromagnetic fcc Co (lower in r²SCAN than its usual form) and fcc Ir.", "Our list of phases has no other structure of this formula, so none was compared.", "r²SCAN puts the magnetic metals Cr, Fe and Co too low in energy beside many of their compounds, so one that has been made can seem unstable, most of all where that element is among its competing phases. In our tests, the formation energies of CoSb, Co₂P, Zr₂Co, HfCo₂, FeGe, FeSi and Cr₃Si lay about 0.1 to 0.2 eV per atom above measured ones, but those of Pt's alloys with Cr or Fe (CrPt₃, FePt, FePt₃ and Fe₃Pt) lay about as far below.", "r²SCAN can give a metal moments that are too large, or that the real one lacks, and can choose the wrong order."], "caution": "Some of these results are doubtful; see the notes after them.", "structure": {"cell": {"a": 13.403, "b": 9.502, "c": 9.466, "beta": 134.79}, "sites": [["Y", "4i", 0.2364, 0, 0.4193], ["Y", "4i", 0.2424, 0, 0.0588], ["Y", "8j", 0.0009, 0.2431, 0.3257], ["Y", "8j", 0.1714, 0.3131, 0.1655], ["Co", "4i", 0.1088, 0, 0.5838], ["Co", "4i", 0.4951, 0, 0.8362], ["Ir", "2a", 0, 0, 0], ["Ir", "2d", 0, 0.5, 0.5]], "relaxed_in": "r²SCAN", "before_relaxation": {"source": "a calculated one from the Alexandria database", "space_group": "Immm", "cell": {"a": 9.362, "b": 9.423, "c": 9.602}, "sites": [["Y", "8l", 0, 0.1865, 0.1725], ["Y", "8m", 0.315, 0, 0.2552], ["Y", "8n", 0.3236, 0.2642, 0], ["Co", "4e", 0.163, 0, 0], ["Co", "4i", 0, 0, 0.3871], ["Ir", "2b", 0, 0.5, 0.5], ["Ir", "2d", 0.5, 0, 0.5]]}}, "values": {"formation_energy_eV_per_atom": -0.253, "energy_above_hull_meV_per_atom": 66, "cohesive_energy_eV_per_atom": 4.84, "band_gap_eV": 0.0, "states_at_fermi_level_per_eV_per_atom": 0.62, "unenhanced_sommerfeld_coefficient_mJ_per_K2_per_mol_of_atoms": 1.46, "density_g_per_cm3": 6.55, "volume_Å3_per_atom": 23.77, "magnetic_order": "antiferromagnetic", "kind_of_order_is_decided_in_this_method": true, "net_moment_μB_per_formula_unit": 0.0, "formation_energy_with_spin_orbit_eV_per_atom": -0.25, "band_gap_with_spin_orbit_eV": 0.0, "states_at_fermi_level_with_spin_orbit_per_eV_per_atom": 0.63, "dimensions_of_bonding": 3, "is_polar": false, "nearest_neighbours_Å": {"Co–Co": 2.12, "Y–Co": 2.76, "Y–Ir": 2.84}, "neighbours": {"Y1": "2 Ir at 2.84 and 3.04 Å, 2 Co at 2.88 and 3.02 Å and 9 Y at 3.47 to 3.65 Å", "Y2": "2 Ir at 2.88 and 3.01 Å, 2 Co at 2.91 and 3.48 Å and 9 Y (3 at 3.47, 2 at 3.48 and 4 at 3.53 Å)", "Y3": "3 Co (2 at 2.90 and 1 at 3.16 Å), 1 Ir at 2.95 Å and 9 Y at 3.32 to 3.60 Å", "Y4": "3 Co (1 at 2.76 and 2 at 2.84 Å), 10 Y at 3.26 to 3.65 Å and 1 Ir at 3.39 Å", "Co1": "1 Co at 2.12 Å and 8 Y at 2.76 to 3.48 Å", "Co2": "8 Y at 2.84 to 2.91 Å, 1 Co at 3.01 Å and 1 Ir at 3.23 Å", "Ir1": "8 Y (2 at 2.84, 2 at 2.88 and 4 at 3.39 Å)", "Ir2": "8 Y (4 at 2.95, 2 at 3.01 and 2 at 3.04 Å) and 2 Co at 3.23 Å"}, "lowest_mixture_of_other_formulas": [{"formula": "YCo", "space_group": "R-3m", "share_of_atoms": 0.444, "formation_energy_eV_per_atom": -0.116, "structure_is_from": "the Materials Project"}, {"formula": "Y5Ir2", "space_group": "C2/c", "share_of_atoms": 0.389, "formation_energy_eV_per_atom": -0.685, "structure_is_from": "the Materials Project"}, {"formula": "Y", "share_of_atoms": 0.167}], "energy_above_that_mixture_meV_per_atom": 66}, "notes_on_the_results": {"notes": ["The crystal's relaxation began in space group Immm with 18 atoms in the primitive cell, and didn't keep that symmetry.", "Against the structure on which the magnetic orders were first compared, the lowest one's relaxation strains the crystal by up to 1.2% and shifts atoms by up to 0.24 Å."]}, "run_times": {"relaxation_and_ground_state": ["The learned potential PET-OMat, first guess at the structure, which DFT may not use (18 atoms): 12 s on 4 vCPUs (AMD EPYC).", "r²SCAN single point, 2 runs (18 atoms): 20 s (108 k-points, light settings) and 41 s (3×3×3 k-mesh, spin-polarised) on 4 vCPUs (Intel Xeon).", "r²SCAN single point, 22 runs (spin-polarised): from 14 s (18 atoms, 128 k-points, light settings) to 2.2 min (36 atoms, 108 k-points) on 16 vCPUs, summing to 17 min.", "r²SCAN relaxation, 4 runs (spin-polarised): from 63 s (36 atoms, 54 k-points, 5 steps) to 2.0 min (36 atoms, 50 k-points, 8 steps) on 16 vCPUs, summing to 6.0 min.", "r²SCAN single point, 3 runs (36 atoms, 64 k-points, spin-polarised, light settings): 70 s to 2.5 min each on 16 vCPUs, summing to 6.0 min.", "r²SCAN single point with band energies (36 atoms, 108 k-points, bands at 78 k-points, spin-polarised): 4.5 min on 16 vCPUs (Intel Xeon).", "r²SCAN single point with density of states (36 atoms, 30 k-points, 240-point k-mesh for the density of states, spin-polarised): 3.4 min on 16 vCPUs (Intel Xeon).", "r²SCAN+SOC single point with density of states (36 atoms, 30 k-points, 240-point k-mesh for the density of states): 5.0 min on 16 vCPUs (AMD EPYC).", "Together these used 11 vCPU-hours."]}}